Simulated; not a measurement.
{"formula": "RbBiMnF6", "space_group": "P312", "property": "effective masses", "method": {"name": "r²SCAN+U without spin–orbit coupling or phonons, as the bare bands' conductivity masses, averaged over each edge's carriers at 300 K", "program": "The DFT code and BoltzTraP2 26.3.1"}, "notes": ["A carrier's mass is the harmonic mean over directions.", "The distance to the next band is the least at one k-point, among the states within 0.1 eV of the edge.", "A density-of-states mass is that of one band with both spins which would hold as many carriers.", "Spin–orbit coupling on its heavy atoms can change the masses markedly.", "The moments are held in their order, which a real crystal may have lost at 300 K. Another order, even of nearly the same energy, can halve or double a heavy mass.", "Values are capped at 50 mₑ. A heavier mass is only rough, and the interpolation's noise can make it far too light.", "These masses can depend strongly on the U, and with the same U two codes differed by a quarter in one of our tests. Real carriers in such a crystal may hop as small polarons, which are left out.", "The remaining notes are on the crystal's structure and ground state.", "In our tests on five chlorides and bromides, the gap in r²SCAN with a U was up to 1.5 eV too narrow. We have tested no fluoride, whose gap may be several eV too narrow.", "With spin–orbit coupling a gap in r²SCAN+U is usually too narrow, so it needn't be nearer the real one than the gap without.", "r²SCAN+U can choose the wrong magnetic order, or give one to a crystal that really has none."], "caution": "Some of these results are doubtful; see the notes after them.", "values": {"electron_mass_mₑ": 1.1, "electron_masses_by_direction_mₑ": {"in the ab plane": 1.1, "along c": 1.2}, "electron_density_of_states_mass_mₑ": 0.7, "effective_density_of_conduction_states_at_300_K_per_cm3": 1.5e+19, "conduction_bottom_at": "A", "distance_to_the_next_conduction_band_of_its_spin_eV": 1.76, "distance_to_the_conduction_bottom_of_the_other_spin_eV": 0.09, "hole_mass_mₑ": "over 50", "hole_masses_by_direction_mₑ": {"in the ab plane": "over 50", "along c": "over 50"}, "hole_density_of_states_mass_mₑ": 23, "effective_density_of_valence_states_at_300_K_per_cm3": 2.8e+21, "valence_top_at": "L", "distance_to_the_next_valence_band_of_its_spin_eV": 0.0, "distance_to_the_valence_top_of_the_other_spin_eV": 1.3}, "structure": {"cell": {"a": 5.976, "c": 5.786}, "sites": [["Rb", "1a", 0, 0, 0], ["Bi", "1d", "1/3", "2/3", 0.5], ["Mn", "1f", "2/3", "1/3", 0.5], ["F", "6l", 0.3867, 0.0172, 0.3002]], "relaxed_in": "r²SCAN+U (U = 1.7 eV on Mn)", "starting_structure": "a calculated one from the Alexandria database"}, "ground_state": {"method": "r²SCAN+U", "program": "dft", "energy_above_hull_meV_per_atom": 90, "magnetic_order": "ferromagnetic", "kind_of_order_is_decided_in_this_method": false}, "notes_on_the_results": {"notes": ["Holes, whose edge lies at L: 53 mₑ in the ab plane and 160 along c, with a harmonic mean of 68. Their density-of-states mass, that of one band with both spins which would hold as many carriers as all their valleys do, is 23.0 mₑ. At the edge's own wavevector, the next band of its spin lies 0.18 eV lower. Among the states within 0.1 eV of the edge, that vertical distance falls to zero. The other spin's edge lies about 1.30 eV lower.", "The remaining notes are on the crystal's structure and ground state.", "The magnetic order is undecided, since the lowest states are too close to rank with confidence.", "The gap depends on the order: in r²SCAN+U and on the same k-points, another state, with opposed spins and no net moment, has a gap that is 0.06 eV wider."], "on_the_method": {"known_error": "We have no test on magnets or on bands as narrow as its holes', whose masses depend strongly on the functional and the U, and whose real carriers often hop as small polarons."}}, "run_times": {"this_property": ["r²SCAN+U single point with band energies, 5 runs (9 atoms, 384 k-points, spin-polarised): from 17 s (bands at 26 k-points) to 1.8 min (bands at 320 k-points) on 16 vCPUs (Intel Xeon), summing to 4.5 min.", "r²SCAN+U single point with band energies (9 atoms, 384 k-points, bands at 1 k-point, spin-polarised): 47 s on 4 vCPUs (Intel Xeon).", "BoltzTraP2, band interpolation and Boltzmann transport (9 atoms, 4 bands, 127 irreducible k-points): 5 s on 4 vCPUs (AMD EPYC).", "Together these used 75 vCPU-minutes."]}}